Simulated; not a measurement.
{"formula": "KLi3Ca4Cl12", "space_group": "Im-3", "property": "spin–orbit splittings at the band edges", "method": {"name": "r²SCAN with spin–orbit coupling", "program": "dft", "known_error": "In our tests on 11 semiconductors with no atom heavier than tellurium, r²SCAN's split-off energies were typically 5% under the measured ones (in Carrier and Wei, arXiv:cond-mat/0403409), while its gaps are usually too narrow, and its spin splittings have had only one test against measurement (Sakano et al., arXiv:1205.3005)."}, "notes": ["The bands, and so the gap, were made self-consistent with spin–orbit coupling, with no atom moved.", "The crystal has an inversion, which with time reversal keeps every level twofold, so no band's spins are split.", "The remaining notes are on the crystal's structure and ground state.", "The gap of a halide in r²SCAN+rVV10 is typically 25 to 35% too narrow, by our tests."], "structure": {"cell": {"a": 9.99}, "sites": [["K", "2a", 0, 0, 0], ["Li", "6b", 0, 0.5, 0.5], ["Ca", "8c", 0.25, 0.25, 0.25], ["Cl", "24g", 0, 0.1695, 0.3159]], "relaxed_in": "r²SCAN+rVV10", "starting_structure": "a calculated one from the Alexandria database"}, "values": {"r²SCAN_gap_without_the_coupling_eV": 6.17, "r²SCAN_gap_with_the_coupling_eV": 6.16, "valence_top_at": "H", "conduction_bottom_at": "Γ", "valence_split_off_energy_eV": 0.02, "valence_spin_splitting_meV": 0, "valence_spin_splitting_coefficient_α_eV_Å": 0, "conduction_spin_splitting_meV": 0, "conduction_spin_splitting_coefficient_α_eV_Å": 0}, "ground_state": {"method": "r²SCAN+rVV10", "program": "dft", "energy_above_hull_meV_per_atom": 52, "magnetic_order": "none"}, "notes_on_the_results": {"notes": ["Without the coupling, the valence edge at H is a threefold level. With it, the edge there is twofold, counting spins, and a fourfold level lies 20 meV lower, which is the split-off energy. The coupling has the reverse of its sign in p orbitals, so papers often give this energy a minus sign.", "Without the coupling, the conduction edge isn't a threefold level that lies clear of the other bands, so it gets no split-off energy."]}, "run_times": {"this_property": ["r²SCAN single point, 2 runs (20 atoms): 8 s (3×3×3 k-mesh) and 15 s (5×5×5 k-mesh) on 4 vCPUs (Intel Xeon).", "r²SCAN single point with band energies (20 atoms, 3×3×3 k-mesh, bands at 25 k-points): 14 s on 16 vCPUs (Intel Xeon).", "r²SCAN single point with band energies (20 atoms, 3×3×3 k-mesh, bands at 14 k-points): 19 s on 4 vCPUs (Intel Xeon).", "r²SCAN+SOC single point with band energies (20 atoms, 3×3×3 k-mesh, with a search for the band edges over many further k-points): 19 s on 16 vCPUs (Intel Xeon).", "Together these used 12 vCPU-minutes."]}}